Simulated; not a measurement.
{"formula": "RbCdFe2Cl8", "space_group": "C2/m", "property": "relaxed structure and formation energy", "method": {"name": "r²SCAN+U+rVV10 (U = 2.5 eV on Fe)", "program": "dft", "known_error": "On oxides and halides with a U in our tests, it missed measured formation enthalpies by 0.03 eV per atom and volumes by 2% on average. Its competing phases and elements may have used any of our builds. Put on one zero, their energies agreed within 0.13 meV per atom in nine of ten, but about one magnetic run in fifty ended in another state."}, "notes": ["A learned potential took the relaxation's first steps, and DFT finished it. No distortion of lower symmetry was looked for, except any that an order of spins or orbitals brings, so the crystal may be unstable against one.", "The hull is built from a list of measured and predicted phases of these elements, in the same method. Most of those were relaxed by a learned potential and then loosely by DFT, which in a few left the potential's cell as it was.", "The energies of the metals with a U, and of O₂, F₂ and Cl₂, each have a shift that is fitted to measured formation enthalpies.", "The states at the Fermi level are averaged over about 0.1 eV.", "A label such as Cl1 counts that element's sites, in the structure's order.", "The formation energy is relative to bcc Rb, hcp Cd, Fe's fitted energy and Cl₂'s fitted energy.", "Our list of phases has no other structure of this formula, so none was compared.", "r²SCAN+U+rVV10 can choose the wrong magnetic order, or give one to a crystal that really has none."], "caution": "Some of these results are doubtful; see the notes after them.", "structure": {"cell": {"a": 10.063, "b": 7.207, "c": 9.322, "beta": 99.38}, "sites": [["Rb", "2a", 0, 0, 0], ["Cd", "2c", 0, 0, 0.5], ["Fe", "4i", 0.394, 0, 0.7153], ["Cl", "4i", 0.2565, 0, 0.4974], ["Cl", "4i", 0.3197, 0, 0.9263], ["Cl", "8j", 0.0328, 0.2488, 0.7114]], "relaxed_in": "r²SCAN+U+rVV10 (U = 2.5 eV on Fe)", "before_relaxation": {"source": "a calculated one from the Alexandria database", "space_group": "C2/m", "cell": {"a": 10.619, "b": 7.322, "c": 9.682, "beta": 96.76}, "sites": [["Rb", "2a", 0, 0, 0], ["Cd", "2c", 0, 0, 0.5], ["Fe", "4i", 0.3842, 0, 0.7102], ["Cl", "4i", 0.2495, 0, 0.5128], ["Cl", "4i", 0.3076, 0, 0.9124], ["Cl", "8j", 0.0128, 0.2509, 0.7051]]}}, "values": {"formation_energy_eV_per_atom": -1.312, "energy_above_hull_meV_per_atom": 83, "band_gap_eV": 0.0, "states_at_fermi_level_per_eV_per_atom": 0.68, "unenhanced_sommerfeld_coefficient_mJ_per_K2_per_mol_of_atoms": 1.6, "density_g_per_cm3": 2.95, "volume_Å3_per_atom": 27.79, "magnetic_order": "ferromagnetic", "kind_of_order_is_decided_in_this_method": false, "net_moment_μB_per_formula_unit": 9.0, "dimensions_of_bonding": 3, "is_polar": false, "nearest_neighbours_Å": {"Fe–Cl": 2.21, "Cd–Cl": 2.59, "Rb–Cl": 3.29}, "neighbours": {"Rb": "10 Cl (4 at 3.29, 2 at 3.40 and 4 at 4.04 Å)", "Cd": "6 Cl (2 at 2.59 and 4 at 2.64 Å) [CdCl₆ octahedron, angles 85 to 95°]", "Fe": "4 Cl (1 at 2.21, 1 at 2.26 and 2 at 2.29 Å) [FeCl₄ tetrahedron, angles 104 to 123°]", "Cl1": "1 Fe at 2.26 Å and 1 Cd at 2.59 Å (Fe–Cl–Cd 117°)", "Cl2": "1 Fe at 2.21 Å and 3 Rb (1 at 3.40 and 2 at 4.04 Å)", "Cl3": "1 Fe at 2.29 Å, 1 Cd at 2.64 Å (Fe–Cl–Cd 123°) and 1 Rb at 3.29 Å"}, "lowest_mixture_of_other_formulas": [{"formula": "Rb3Fe2Cl9", "space_group": "P-3m1", "share_of_atoms": 0.389, "formation_energy_eV_per_atom": -1.632, "structure_is_from": "our own calculations"}, {"formula": "CdCl2", "space_group": "R-3m", "share_of_atoms": 0.25, "formation_energy_eV_per_atom": -1.354, "structure_is_from": "the Materials Project"}, {"formula": "FeCl2", "space_group": "C2/m", "share_of_atoms": 0.25, "formation_energy_eV_per_atom": -1.217, "structure_is_from": "the Materials Project"}, {"formula": "FeCl3", "space_group": "R-3", "share_of_atoms": 0.111, "formation_energy_eV_per_atom": -1.054, "structure_is_from": "the Materials Project"}], "energy_above_that_mixture_meV_per_atom": 83}, "notes_on_the_results": {"notes": ["Through its 6 Cl, Cd shares corners with 6 Fe. Through its 4 Cl, Fe shares corners with 3 Cd. That count leaves out Rb.", "The magnetic order is undecided, since the lowest states are too close to rank with confidence.", "Occupations of the d shells' natural orbitals, out of 1 for each spin, with U = 2.5 eV on Fe: Fe, majority 1.00 × 4, 0.99 and minority 0.59, 0.18, 0.13, 0.12, 0.08.", "The electrons with a U may settle in several states, and this is the lowest that a search found in this cell.", "Its Fermi level lies about 0.1 eV above a gap of about 1.3 eV, with 1 electron between them for every 12 atoms, and about 0.1 eV below a gap of about 1.5 eV, with 1 hole between them for every 12 atoms.", "The crystal comes out as a metal with its U, which suits insulators: a U favours moments, and an order of charges or orbitals that would open a gap can be missed."]}, "run_times": {"relaxation_and_ground_state": ["The learned potential PET-OMat, first guess at the structure, which DFT may not use (12 atoms): 6 s on 4 vCPUs (AMD EPYC).", "r²SCAN+U+rVV10 single point, 5 runs (12 atoms): from 6 s (18 k-points, spin-polarised, light settings) to 28 s (30 k-points, spin-polarised) on 4 vCPUs, summing to 65 s.", "r²SCAN+U+rVV10 single point, 24 runs (spin-polarised): from 8 s (24 atoms, 32 k-points, light settings) to 78 s (24 atoms, 162 k-points) on 16 vCPUs, summing to 8.7 min.", "r²SCAN+U+rVV10 search for the lowest filling of the orbitals, 2 runs (12 atoms, 9 k-points, spin-polarised, light settings): 14 s to 4.0 min each on 4 vCPUs (AMD EPYC).", "r²SCAN+U+rVV10 single point (12 atoms, 30 k-points, spin-polarised): 2.9 min on 4 vCPUs (Intel Xeon).", "r²SCAN+U+rVV10 relaxation, 2 runs (12 atoms, spin-polarised): 32 s (120 k-points, 2 steps) and 48 s (100 k-points, 7 steps) on 16 vCPUs (Intel Xeon).", "r²SCAN+U+rVV10 single point with band energies, 2 runs (12 atoms, 324 k-points, spin-polarised): 52 s (bands at 6 k-points) and 58 s (bands at 232 k-points) on 16 vCPUs (Intel Xeon).", "Together these used 3.7 vCPU-hours."]}}